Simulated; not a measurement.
{"formula": "BaGeB2Se6", "space_group": "P1", "property": "Pockels effect", "method": {"name": "r²SCAN perturbation theory for χ⁽²⁾, the Raman tensors, the Born charges and the vibrations at Γ, in a clamped cell at 0 K and at low optical frequency", "program": "The DFT code, with our own scripts for combining those by Veithen, Gonze and Ghosez's formula", "known_error": "In our tests on ten bulk crystals with gaps over 1.5 eV in r²SCAN, a main entry was typically 16% from the measured one and 0.6 to 1.3 times it, but three or four times off against films of AlN and GaN, and other entries were rougher."}, "notes": ["r is in Voigt's notation, with x along a and y in the plane of a and b. Symmetry gives the entries that aren't listed, and all change sign in the inverted crystal.", "Each largest value is over all polarisations of the light and directions of the field. The field's sense, which isn't given, is the one that makes r positive, and its parts' signs follow that.", "A field E changes the refractive index n by −n³rE/2.", "The electrons' and the ions' parts are given for the six largest entries only.", "The remaining notes are on the crystal's structure and ground state.", "The gap in r²SCAN is typically 20 to 30% too narrow, by our tests."], "values": {"largest_r_pm_per_V": 5.38, "largest_n3r_pm_per_V": 91.7, "largest_n3r_over_the_permittivity_along_the_field_pm_per_V": 7.76, "of_the_largest_r": {"light_polarised": "at θ = 84° from z and φ = −96° from x", "field": "at θ = 83° from z and φ = 79° from x", "electrons_part_pm_per_V": 4.71, "ions_part_pm_per_V": 0.67, "clamped_permittivity_along_the_field": 11.9, "vibrations_that_give_most": [{"frequency_cm-1": 97, "part_pm_per_V": 0.63, "kinetic_energy": "87% on Se"}, {"frequency_cm-1": 56, "part_pm_per_V": -0.49, "kinetic_energy": "69% on Ba and 25% on Se"}, {"frequency_cm-1": 65, "part_pm_per_V": 0.37, "kinetic_energy": "74% on Ba and 22% on Se"}]}, "r_pm_per_V": {"r22": 5.08, "r11": 2.79, "r53": -2.69, "r31": -2.5, "r61": -1.86, "r13": 1.7, "r33": 1.6, "r12": -1.55, "r32": -1.36, "r21": 1.3, "r62": 0.97, "r43": -0.89, "r51": 0.75, "r23": 0.54, "r63": -0.53, "r42": -0.46, "r52": -0.46, "r41": -0.46}, "electrons_parts_pm_per_V": {"r22": 4.6, "r11": 2.24, "r53": -2.62, "r31": -2.39, "r61": -1.75, "r13": 0.95}, "ions_parts_pm_per_V": {"r22": 0.48, "r11": 0.55, "r53": -0.07, "r31": -0.11, "r61": -0.11, "r13": 0.75}, "refractive_indices_for_light_polarised": {"at θ = 68° from z and φ = 163° from x": 2.535, "at θ = 79° from z and φ = −103° from x": 2.574, "at θ = 25° from z and φ = 12° from x": 2.715}}, "structure": {"cell": {"a": 6.151, "b": 6.289, "c": 6.422, "alpha": 102.78, "beta": 98.16, "gamma": 100.88}, "sites": [["Ba", "1a", 0, 0, 0], ["Ge", "1a", 0.4555, 0.2016, 0.5928], ["B", "1a", 0.185, 0.6051, 0.4301], ["B", "1a", 0.6118, 0.4665, 0.1904], ["Se", "1a", 0.1144, 0.3165, 0.5376], ["Se", "1a", 0.3106, 0.565, 0.1492], ["Se", "1a", 0.3901, 0.8558, 0.6922], ["Se", "1a", 0.5648, 0.1526, 0.2479], ["Se", "1a", 0.7351, 0.4302, 0.8992], ["Se", "1a", 0.8817, 0.7108, 0.3939]], "relaxed_in": "r²SCAN", "starting_structure": "a guess, made by putting other elements into another crystal's structure, and relaxing or resizing it with learned potentials"}, "ground_state": {"method": "r²SCAN", "program": "dft", "energy_above_hull_meV_per_atom": 0, "magnetic_order": "none"}, "notes_on_the_results": {"notes": ["The electrons' response keeps r²SCAN's own gap, which is about 2.2 eV on its k-mesh, though a mesh can miss the band edges. The cell is clamped, as above its acoustic resonances, so the part that a piezoelectric strain adds is left out.", "The product n³r is largest for about the same light and field as r.", "The ratio of n³r to the clamped permittivity along the field is largest for about the same light and field as r."]}, "run_times": {"this_property": ["r²SCAN DFPT Raman tensors and χ⁽²⁾ with their ground state (10 atoms, 4×4×4 k-mesh, 5×5×5 k-mesh for the density and further k-points of its own for the field's response): 6.2 min on 16 vCPUs (AMD EPYC).", "r²SCAN DFPT Γ-point phonons, permittivity and Born charges with their ground state (10 atoms, 80 k-points, further k-points of its own for the field's response): 66 s on 16 vCPUs (AMD EPYC).", "Together these used 1.9 vCPU-hours."]}}